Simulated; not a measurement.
{"series": "Capture at the levels of Ga_In–N_O in bixbyite In₂O₃", "what_changes": "the charge", "about": "These values are gathered from the members' own records, and the series may have further members that aren't given here. A pair of members is compared in the methods that have both. The methods disagree on it if two put it in opposite orders, each by more than any stated margin, and it's otherwise too close to tell if one is within that margin. Signs are counted likewise. A percentage is null where the mean size is within the margin. Agreement between methods doesn't show that they're right.", "quantities": [{"quantity": "the level above the valence band, in eV", "methods_and_checks": ["DFT, in supercells of 120 to 224 sites, with the screened hybrid HSE06, r²SCAN with 1/ε∞ of exact exchange (DD-r²SCAN), the middle-range hybrid HISS and plain r²SCAN. Each has its own band edges and its own curves, along the line between the two charges' minima. A small v is a vacancy. HSE06's levels passed their lab check, missing 55 measured ones, mostly in Si, Ge and GaN, by 0.13 eV on average (10% of the gap), while HISS's and r²SCAN's failed it. HSE06's differences within a host missed by 0.14 eV, nearly their own mean size, its only three in oxides were about 0.4 eV too shallow, and no gate oxide or silicon nitride was checked."], "members": [{"member": "(+3/+2)", "note": "It lies on site 2 of In's 2 kinds (6 O at a mean 2.19 Å in the crystal). Its own record has further notes. In Ga_In–N_O(+3), N has left its site. In Ga_In–N_O(+2), N has left its site.", "HSE06": 1.21, "DD-r²SCAN": 1.71, "HISS": 1.7, "r²SCAN": 0.46}, {"member": "(+2/+1)", "note": "It lies on site 2 of In's 2 kinds (6 O at a mean 2.19 Å in the crystal). Its own record has further notes. In Ga_In–N_O(+2), N has left its site.", "HSE06": 1.93, "DD-r²SCAN": 2.5, "HISS": 2.57, "r²SCAN": 1.11}, {"member": "(0/-1)", "note": "It lies on site 2 of In's 2 kinds (6 O at a mean 2.19 Å in the crystal). Its own record has further notes.", "HSE06": 2.09, "DD-r²SCAN": 2.71, "HISS": 2.71, "r²SCAN": 1.45}], "agreement": {"margin": 0.03, "all methods": {"on_each_member's_sign": {"disagree": 0}, "on_each_pair's_order": {"disagree": 0}}, "DD-r²SCAN against HSE06": {"on_each_member's_sign": {"disagree": 0}, "on_each_pair's_order": {"disagree": 0}, "mean_difference": 0.563, "mean_absolute_difference_as_percent_of_the_mean_size": 32.3, "mean_absolute_difference_in_changes_between_members_as_percent_of_their_mean_size": 13.6}, "HISS against HSE06": {"on_each_member's_sign": {"disagree": 0}, "on_each_pair's_order": {"disagree": 0}, "mean_difference": 0.583, "mean_absolute_difference_as_percent_of_the_mean_size": 33.5, "mean_absolute_difference_in_changes_between_members_as_percent_of_their_mean_size": 17.0}, "r²SCAN against HSE06": {"on_each_member's_sign": {"disagree": 0}, "on_each_pair's_order": {"disagree": 0}, "mean_difference": -0.737, "mean_absolute_difference_as_percent_of_the_mean_size": 42.3, "mean_absolute_difference_in_changes_between_members_as_percent_of_their_mean_size": 20.5}}}, {"quantity": "the mean of the two charges' relaxation energies, in eV", "methods_and_checks": ["DFT, in supercells of 120 to 224 sites, with the screened hybrid HSE06, r²SCAN with 1/ε∞ of exact exchange (DD-r²SCAN), the middle-range hybrid HISS and plain r²SCAN. Each has its own band edges and its own curves, along the line between the two charges' minima. A small v is a vacancy. These missed their lab check: 20 in HSE06, mostly in GaN, were too large by 0.17 eV on average (53% of their mean), as an offset and not a factor, though changes within a host were good to 28%."], "members": [{"member": "(+3/+2)", "note": "It lies on site 2 of In's 2 kinds (6 O at a mean 2.19 Å in the crystal). Its own record has further notes. In Ga_In–N_O(+3), N has left its site. In Ga_In–N_O(+2), N has left its site. r²SCAN's rests on an extended curve.", "HSE06": 1.27, "DD-r²SCAN": 1.35, "HISS": 1.42, "r²SCAN": 1.09}, {"member": "(+2/+1)", "note": "It lies on site 2 of In's 2 kinds (6 O at a mean 2.19 Å in the crystal). Its own record has further notes. In Ga_In–N_O(+2), N has left its site.", "HSE06": 1.4, "DD-r²SCAN": 1.49, "HISS": 1.56, "r²SCAN": 1.2}, {"member": "(0/-1)", "note": "It lies on site 2 of In's 2 kinds (6 O at a mean 2.19 Å in the crystal). Its own record has further notes.", "HSE06": 1.03, "HISS": 1.24, "r²SCAN": 0.85}]}, {"quantity": "the classical barrier to capturing an electron, in eV, where the level is in the gap and the curves give one under 2.5", "methods_and_checks": ["DFT, in supercells of 120 to 224 sites, with the screened hybrid HSE06, r²SCAN with 1/ε∞ of exact exchange (DD-r²SCAN), the middle-range hybrid HISS and plain r²SCAN. Each has its own band edges and its own curves, along the line between the two charges' minima. A small v is a vacancy. These missed their lab check: half of 16 in HSE06 were 0.12 to 2.3 eV where the measured activation energy is under 0.09, so a high one doesn't show that the real capture is slow."], "members": [{"member": "(+3/+2)", "note": "It lies on site 2 of In's 2 kinds (6 O at a mean 2.19 Å in the crystal). Its own record has further notes. In Ga_In–N_O(+3), N has left its site. In Ga_In–N_O(+2), N has left its site. HSE06's, DD-r²SCAN's, HISS's and r²SCAN's rest on an extended curve.", "HSE06": 0.0, "DD-r²SCAN": 0.05, "HISS": 0.04, "r²SCAN": 0.0}, {"member": "(+2/+1)", "note": "It lies on site 2 of In's 2 kinds (6 O at a mean 2.19 Å in the crystal). Its own record has further notes. In Ga_In–N_O(+2), N has left its site.", "DD-r²SCAN": 0.04, "HISS": 0.06}, {"member": "(0/-1)", "note": "It lies on site 2 of In's 2 kinds (6 O at a mean 2.19 Å in the crystal). Its own record has further notes.", "HSE06": 0.08, "DD-r²SCAN": 0.03, "HISS": 0.04}]}, {"quantity": "the classical barrier to capturing a hole, in eV, where the level is in the gap and the curves give one under 2.5", "methods_and_checks": ["DFT, in supercells of 120 to 224 sites, with the screened hybrid HSE06, r²SCAN with 1/ε∞ of exact exchange (DD-r²SCAN), the middle-range hybrid HISS and plain r²SCAN. Each has its own band edges and its own curves, along the line between the two charges' minima. A small v is a vacancy. These missed their lab check: half of 16 in HSE06 were 0.12 to 2.3 eV where the measured activation energy is under 0.09, so a high one doesn't show that the real capture is slow."], "members": [{"member": "(+3/+2)", "note": "It lies on site 2 of In's 2 kinds (6 O at a mean 2.19 Å in the crystal). Its own record has further notes. In Ga_In–N_O(+3), N has left its site. In Ga_In–N_O(+2), N has left its site.", "HSE06": 0.0, "DD-r²SCAN": 0.03, "HISS": 0.01}, {"member": "(+2/+1)", "note": "It lies on site 2 of In's 2 kinds (6 O at a mean 2.19 Å in the crystal). Its own record has further notes. In Ga_In–N_O(+2), N has left its site.", "HSE06": 0.07, "r²SCAN": 0.0}, {"member": "(0/-1)", "note": "It lies on site 2 of In's 2 kinds (6 O at a mean 2.19 Å in the crystal). Its own record has further notes."}]}]}